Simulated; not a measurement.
{"formula": "NaZn(SO4)F", "space_group": "C2/c", "property": "Seebeck coefficient against doping and temperature", "of": {"carriers": "holes"}, "method": {"name": "Boltzmann equation at a constant relaxation time, on r²SCAN's bands with spin–orbit coupling", "program": "The DFT code and BoltzTraP2 26.3.1", "known_error": "In our only tests with gaps over 1 eV in r²SCAN, on three oxides and TiCoSb, whose gaps reach 2.2 eV, it fell short of all 14 measured coefficients, typically by a third."}, "notes": ["BoltzTraP2 interpolated the bands from 303 k-points that symmetry leaves distinct, and misses further points near the edges by about 1 meV.", "Each mass is that of one parabolic band with as many holes and the same conductivity or Seebeck coefficient.", "The values without an axis are for grains of all orientations side by side. In so low a symmetry the axes are the conductivity's principal ones, which are found anew at each doping and temperature.", "While one sign of carrier conducts, the coefficient depends on how the relaxation time changes with energy, and not on its length. The second set of values has scattering in proportion to the density of states, which in doped crystals missed measurements by more, nearly always falling short, and sometimes had the wrong sign.", "Doping only moves the Fermi level in the static crystal's bands, which is crude at 10²¹ per cm³. Phonon drag and polarons are left out, and whether the crystal can be so doped or so heated isn't calculated.", "The remaining notes are on the crystal's structure and ground state.", "The gap in r²SCAN is typically 20 to 30% too narrow, by our tests."], "caution": "Some of these results are doubtful; see the notes after them.", "values": {"net_doping_per_cm3": [1e+18, 1e+19, 1e+20, 1e+21], "seebeck_coefficient_microvolt_per_K": {"300 K": [767, 569, 371, 174], "600 K": [820, 621, 423, 224], "900 K": [852, 654, 456, 257]}, "seebeck_coefficient_with_scattering_by_density_of_states_microvolt_per_K": {"300 K": [731, 533, 336, 151], "600 K": [801, 603, 404, 208], "900 K": [835, 636, 438, 240]}, "seebeck_coefficient_by_axis_microvolt_per_K": {"best conducting": {"300 K": [770, 571, 373, 175], "600 K": [819, 621, 422, 223], "900 K": [850, 652, 453, 254]}, "second": {"300 K": [762, 563, 365, 169], "600 K": [814, 615, 417, 218], "900 K": [850, 652, 454, 256]}, "third": {"300 K": [770, 571, 374, 180], "600 K": [829, 630, 432, 234], "900 K": [862, 663, 465, 266]}}, "conductivity_over_relaxation_time_1e18_per_ohm_m_s": {"300 K": [0.0075, 0.075, 0.74, 6.9], "600 K": [0.0053, 0.053, 0.53, 5.0], "900 K": [0.004, 0.04, 0.4, 3.8]}, "conductivity_over_relaxation_time_by_axis_1e18_per_ohm_m_s": {"best conducting": {"300 K": [0.012, 0.12, 1.2, 11], "600 K": [0.0085, 0.085, 0.84, 8.0], "900 K": [0.0064, 0.064, 0.63, 6.0]}, "second": {"300 K": [0.0064, 0.064, 0.63, 5.8], "600 K": [0.0043, 0.043, 0.43, 4.0], "900 K": [0.0032, 0.032, 0.32, 3.0]}, "third": {"300 K": [0.0041, 0.041, 0.41, 3.8], "600 K": [0.0031, 0.031, 0.31, 2.9], "900 K": [0.0024, 0.024, 0.24, 2.3]}}, "fermi_level_below_the_valence_band_top_eV": {"300 K": [-0.17, -0.11, -0.05, 0.01], "600 K": [-0.4, -0.28, -0.16, -0.03], "900 K": [-0.64, -0.47, -0.29, -0.1]}, "conductivity_mass_in_electron_masses": {"300 K": [3.8, 3.8, 3.8, 4.1], "600 K": [5.3, 5.3, 5.3, 5.7], "900 K": [7.0, 7.0, 7.1, 7.4]}, "seebeck_mass_in_electron_masses": {"300 K": [8.3, 8.3, 8.3, 7.6], "600 K": [6.2, 6.2, 6.2, 5.9], "900 K": [5.4, 5.4, 5.3, 5.2]}, "highest_power_factor_over_relaxation_time_1e10_W_per_m_K2_s": {"300 K": 21, "600 K": 25, "900 K": 25}, "doping_at_that_power_factor_per_cm3": {"300 K": 9e+20, "600 K": 1e+21, "900 K": 1e+21}, "seebeck_coefficient_at_that_power_factor_microvolt_per_K": {"300 K": 184, "600 K": 224, "900 K": 257}, "gap_of_these_bands_eV": 5.32}, "structure": {"cell": {"a": 6.638, "b": 8.617, "c": 7.083, "beta": 114.08}, "sites": [["Na", "4e", 0, 0.3356, 0.25], ["Zn", "4a", 0, 0, 0], ["S", "4e", 0, 0.6799, 0.25], ["O", "8f", 0.1067, 0.2216, 0.6446], ["O", "8f", 0.1654, 0.4218, 0.9054], ["F", "4e", 0, 0.0852, 0.25]], "relaxed_in": "r²SCAN", "starting_structure": "a calculated one from the Materials Project"}, "ground_state": {"method": "r²SCAN", "program": "dft", "energy_above_hull_meV_per_atom": 0, "magnetic_order": "none"}, "notes_on_the_results": {"notes": ["The bands have a gap of 5.32 eV, against a gap of 5.32 eV without spin–orbit coupling.", "Within 0.3 eV of their top, the valence bands have maxima at a point near k = (0.39, 0, −0.37) (2 valleys), at the zone-boundary point k = (0.5, 0.5, 0) (2 valleys), at the zone-boundary point k = (0, 1, 0) (one valley, 0.01 eV lower), at a point near k = (0.67, 0, −0.75) (2 valleys, 0.10 eV lower) and further off at other points. Here k is in the reciprocal axes of the conventional cell. Valleys with a barrier of under 15 meV between them count as one.", "The highest power factor is sought among the dopings of 10¹⁷ to 10²¹ per cm³ that give the coefficient the carriers' own sign, and leave the Fermi level within 0.5 eV of the gap. At 600 and 900 K it is still rising at one of those limits."]}, "run_times": {"this_property": ["r²SCAN+SOC single point with band energies, 3 runs (16 atoms, 48 k-points): from 15 s (bands at 40 k-points) to 51 s (bands at 231 k-points) on 16 vCPUs (AMD EPYC), summing to 85 s.", "BoltzTraP2, band interpolation and Boltzmann transport (16 atoms, 8 bands, 303 irreducible k-points): 5 s on 4 vCPUs (AMD EPYC).", "BoltzTraP2, band interpolation and search for valleys (16 atoms, 8 bands, 303 irreducible k-points): 4 s on 4 vCPUs (AMD EPYC).", "Together these used 23 vCPU-minutes."]}}